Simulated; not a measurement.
{"formula": "RbCoF3", "space_group": "Pm-3m", "property": "formation and cohesive energy", "units": {"formation energy": "eV per atom", "cohesive energy": "eV per atom"}, "notes": ["These energies are for 0 K, without zero-point motion, and without spin–orbit coupling unless their method names it.", "The starting structure is a calculated one from the Materials Cloud three-dimensional crystals database, as copied in the data set Massive Atomic Diversity, with 5 atoms in the primitive cell.", "The ground states with a U are in r²SCAN+U (U = 2.3 eV on Co) and PBE+U (U = 3.32 eV on Co).", "Each ground state has the lowest of a few collinear magnetic orders, which needn't be the real crystal's.", "A method without structure_from relaxed the crystal itself. Its time sums all of its runs on this crystal, with any search of magnetic orders. A method with structure_from starts from that ground state, whose runs its time leaves out, and so does one with relaxed_again_from, which then relaxes the crystal by its own method. Runs on elements and free atoms, which many crystals share, are mostly left out too. Machines differ, so like runs' times can differ severalfold. K-points are counted before symmetry."], "calculated": {"the local density approximation": [{"method": "LDA", "program": "our DFT code", "notes": ["The ground state's runs didn't search the filling of the open d or f shell, so a state of lower energy, perhaps with a gap, may have been missed.", "Its PAW files were made for PBE, and in tests two programs' LDA formation energies typically differed by 0.01 eV per atom, and by 0.02 in oxides."], "values": {"formation energy": -2.303}, "magnetic_order": "antiferromagnetic", "vCPU_hours": 0.46, "longest_run": "Our DFT code, LDA single point (10 atoms, 648 k-points, spin-polarised): 32 s on 4 vCPUs (Intel Xeon)"}], "GGAs": [{"method": "BLYP", "program": "our DFT code", "values": {"formation energy": -2.308}, "magnetic_order": "antiferromagnetic, undecided", "vCPU_hours": 1.1, "longest_run": "Our DFT code, BLYP single point (10 atoms, 588 k-points, spin-polarised): 80 s on 4 vCPUs (Intel Xeon)"}, {"method": "PBE", "program": "our DFT code", "values": {"formation energy": -2.171}, "magnetic_order": "antiferromagnetic", "vCPU_hours": 0.94, "longest_run": "Our DFT code, PBE single point (10 atoms, 384 k-points, spin-polarised): 47 s on 4 vCPUs (Intel Xeon)"}, {"method": "PBEsol", "program": "our DFT code", "values": {"formation energy": -2.136}, "magnetic_order": "antiferromagnetic", "vCPU_hours": 0.61, "longest_run": "Our DFT code, PBEsol single point (20 atoms, 324 k-points, spin-polarised): 31 s on 16 vCPUs (Intel Xeon)"}, {"method": "revPBE", "program": "our DFT code", "values": {"formation energy": -2.078}, "magnetic_order": "antiferromagnetic, undecided", "vCPU_hours": 1.2, "longest_run": "Our DFT code, revPBE relaxation (10 atoms, 5×5×5 k-mesh, spin-polarised, 5 steps): 55 s on 4 vCPUs (Intel Xeon)"}, {"method": "RPBE", "program": "our DFT code", "values": {"formation energy": -2.095}, "magnetic_order": "antiferromagnetic, undecided", "vCPU_hours": 1.4, "longest_run": "Our DFT code, RPBE single point (10 atoms, 250 k-points, spin-polarised): 3.7 min on 4 vCPUs (Intel Xeon)"}], "GGAs with dispersion forces": [{"method": "BEEF-vdW", "program": "VASP 6.6.1", "values": {"formation energy": -2.346}, "magnetic_order": "antiferromagnetic"}, {"method": "optB86b-vdW", "program": "VASP 6.6.1", "values": {"formation energy": -2.311}, "magnetic_order": "antiferromagnetic"}, {"method": "optB88-vdW", "program": "VASP 6.6.1", "values": {"formation energy": -2.409}, "magnetic_order": "antiferromagnetic"}, {"method": "PBE+D3", "program": "our DFT code", "values": {"formation energy": -2.204}, "magnetic_order": "antiferromagnetic", "vCPU_hours": 0.79, "longest_run": "Our DFT code, PBE+D3 single point (10 atoms, 384 k-points, spin-polarised): 50 s on 4 vCPUs (Intel Xeon)"}, {"method": "rev-vdW-DF2", "program": "VASP 6.6.1", "values": {"formation energy": -2.287}, "magnetic_order": "antiferromagnetic"}, {"method": "revPBE+D3", "program": "our DFT code", "values": {"formation energy": -2.133}, "magnetic_order": "antiferromagnetic", "vCPU_hours": 0.86, "longest_run": "Our DFT code, revPBE+D3 single point (10 atoms, 384 k-points, spin-polarised): 48 s on 4 vCPUs (Intel Xeon)"}, {"method": "rVV10", "program": "VASP 6.6.1", "values": {"formation energy": -2.376}, "magnetic_order": "antiferromagnetic, undecided"}, {"method": "vdW-DF-cx", "program": "VASP 6.6.1", "values": {"formation energy": -2.223}, "magnetic_order": "antiferromagnetic"}, {"method": "vdW-DF2", "program": "VASP 6.6.1", "values": {"formation energy": -2.55}, "magnetic_order": "antiferromagnetic"}, {"method": "vdW-DF3-opt2", "program": "VASP 6.6.1", "values": {"formation energy": -2.314}, "magnetic_order": "antiferromagnetic"}], "meta-GGAs": [{"method": "LAK", "program": "VASP 6.6.1", "values": {"formation energy": -2.809}, "magnetic_order": "antiferromagnetic"}, {"method": "MS2", "program": "VASP 6.6.1", "values": {"formation energy": -2.354}, "magnetic_order": "antiferromagnetic", "notes_on_the_results": {"notes": ["Its formation energy is from bcc Rb (space group Im-3m), ferromagnetic fcc Co (space group Fm-3m, not its usual form) and F₂ molecules."]}}, {"method": "revTPSS", "program": "VASP 6.6.1", "notes": ["In our tests this functional took one or more elements, which it isn't run on, to energies that seem too low by over 0.1 eV per atom. A compound could do the same."], "values": {"formation energy": -2.189}, "magnetic_order": "antiferromagnetic"}, {"method": "r²SCAN", "program": "our DFT code", "values": {"formation energy": -2.605, "cohesive energy": 4.23}, "magnetic_order": "antiferromagnetic, undecided", "vCPU_hours": 1.2, "longest_run": "Our DFT code, r²SCAN single point (20 atoms, 64 k-points, spin-polarised, light settings): 45 s on 4 vCPUs (Intel Xeon)", "notes_on_the_results": {"notes": ["Its formation energy is from bcc Rb (space group Im-3m), ferromagnetic fcc Co (space group Fm-3m, lower in r²SCAN than its usual form) and F₂ molecules."]}}, {"method": "r²SCAN+D3", "program": "our DFT code", "values": {"formation energy": -2.625}, "magnetic_order": "antiferromagnetic, undecided", "vCPU_hours": 1.3, "longest_run": "Our DFT code, r²SCAN+D3 relaxation (10 atoms, 300 k-points, spin-polarised, 7 steps): 97 s on 16 vCPUs (AMD EPYC)"}, {"method": "r²SCAN+D4", "program": "our DFT code", "values": {"formation energy": -2.614}, "magnetic_order": "antiferromagnetic, undecided", "vCPU_hours": 1.4, "longest_run": "Our DFT code, r²SCAN+D4 single point (10 atoms, 648 k-points, spin-polarised): 1.7 min on 4 vCPUs (Intel Xeon)"}, {"method": "r²SCAN+rVV10", "program": "our DFT code", "values": {"formation energy": -2.646, "cohesive energy": 4.34}, "magnetic_order": "antiferromagnetic", "vCPU_hours": 1.1, "longest_run": "Our DFT code, r²SCAN+rVV10 relaxation (5 atoms, 9×9×9 k-mesh, spin-polarised, 5 steps): 54 s on 4 vCPUs (Intel Xeon)", "notes_on_the_results": {"notes": ["Its formation energy is from bcc Rb (space group Im-3m), ferromagnetic fcc Co (space group Fm-3m, lower in r²SCAN+rVV10 than its usual form) and F₂ molecules."]}}], "functionals with a Hubbard U": [{"method": "PBE+U", "program": "our DFT code", "is_fitted_to_such_measurements": true, "notes": ["The reference energies of O₂, F₂, Cl₂ and each metal with a U, and most values of U, were fitted to measured formation enthalpies, which may have included this crystal's."], "values": {"formation energy": -2.64}, "magnetic_order": "antiferromagnetic", "vCPU_hours": 0.62, "longest_run": "Our DFT code, PBE+U search for the lowest filling of the orbitals (10 atoms, 16 k-points, spin-polarised, light settings): 2.5 min on 4 vCPUs (Intel Xeon)"}, {"method": "r²SCAN+U", "program": "our DFT code", "is_fitted_to_such_measurements": true, "notes": ["The reference energies of O₂, F₂, Cl₂ and each metal with a U, and most values of U, were fitted to measured formation enthalpies, which may have included this crystal's."], "values": {"formation energy": -2.68}, "magnetic_order": "antiferromagnetic", "vCPU_hours": 0.64, "longest_run": "Our DFT code, r²SCAN+U search for the lowest filling of the orbitals (10 atoms, 16 k-points, spin-polarised, light settings): 58 s on 4 vCPUs (AMD EPYC)"}], "hybrid functionals": [{"method": "B3LYP", "program": "our DFT code", "values": {"formation energy": -2.759}, "magnetic_order": "antiferromagnetic, undecided", "vCPU_hours": 3.3, "longest_run": "Our DFT code, B3LYP single point (10 atoms, 4×4×4 k-mesh, spin-polarised): 2.8 min on 16 vCPUs (Intel Xeon)"}, {"method": "HSE06", "program": "our DFT code", "values": {"formation energy": -2.689}, "magnetic_order": "antiferromagnetic, undecided", "vCPU_hours": 2.4, "longest_run": "Our DFT code, HSE06 single point (10 atoms, 4×4×4 k-mesh, spin-polarised): 75 s on 16 vCPUs (AMD EPYC)"}, {"method": "HSE06+D3", "program": "our DFT code", "values": {"formation energy": -2.734}, "magnetic_order": "antiferromagnetic", "vCPU_hours": 3.3, "longest_run": "Our DFT code, HSE06+D3 relaxation (5 atoms, 128 k-points, spin-polarised, 4 steps): 3.9 min on 16 vCPUs (AMD EPYC)"}, {"method": "HSEsol", "program": "our DFT code", "values": {"formation energy": -2.679}, "magnetic_order": "antiferromagnetic, undecided", "vCPU_hours": 5.8, "longest_run": "Our DFT code, HSEsol relaxation (10 atoms, 4×4×4 k-mesh, spin-polarised, 4 steps): 7.0 min on 16 vCPUs (AMD EPYC)"}, {"method": "PBE0", "program": "our DFT code", "values": {"formation energy": -2.704}, "magnetic_order": "antiferromagnetic, undecided", "vCPU_hours": 2.4, "longest_run": "Our DFT code, PBE0 relaxation (10 atoms, 4×4×4 k-mesh, spin-polarised, 4 steps): 79 s on 16 vCPUs (AMD EPYC)"}, {"method": "r²SCAN0", "program": "our DFT code", "values": {"formation energy": -2.997}, "magnetic_order": "antiferromagnetic, undecided", "vCPU_hours": 3.7, "longest_run": "Our DFT code, r²SCAN0 single point with band energies (10 atoms, 5×5×5 k-mesh, bands at 7 k-points, spin-polarised): 2.1 min on 16 vCPUs (Intel Xeon)", "notes_on_the_results": {"notes": ["Its formation energy is from bcc Rb (space group Im-3m), hcp Co (space group P6_3/mmc, antiferromagnetic in the lowest state that our search found in r²SCAN0, unlike the real metal) and F₂ molecules."]}}, {"method": "r²SCANh", "program": "our DFT code", "values": {"formation energy": -2.771}, "magnetic_order": "antiferromagnetic, undecided", "vCPU_hours": 2.9, "longest_run": "Our DFT code, r²SCANh single point (10 atoms, 4×4×4 k-mesh, spin-polarised): 97 s on 16 vCPUs (Intel Xeon)"}]}, "without_a_value": [{"methods": ["AM05 in VASP"], "why": "It ran, and gave no value of this that we count. Its report says: Elemental F couldn't be calculated in AM05, so there is no formation energy."}, {"methods": ["SCAN in VASP"], "why": "Our set-up doesn't run it."}, {"methods": ["r²SCAN-L in VASP"], "why": "Our set-up doesn't run it."}, {"methods": ["OFR2 in VASP"], "why": "Our set-up doesn't run it."}]}